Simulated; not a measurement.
{"formula": "SrLaRh4", "space_group": "F-43m", "property": "relaxed structure and formation energy", "method": {"name": "r²SCAN", "program": "dft", "known_error": "On alloys and other crystals with few anions or none in our tests, it missed measured formation enthalpies by 0.05 eV per atom and volumes by 1.5% on average. Its competing phases and elements may have used one too. Put on one zero, their energies agreed within 0.13 meV per atom in nine of ten, but about one magnetic run in fifty ended in another state."}, "notes": ["A learned potential took the relaxation's first steps, and DFT finished it. No distortion of lower symmetry was looked for, except any that an order of spins or orbitals brings, so the crystal may be unstable against one.", "The hull is built from a list of measured and predicted phases of these elements, in the same method. Most of those were relaxed by a learned potential and then loosely by DFT, which in a few left the potential's cell as it was.", "In our tests the cohesive energies of 22 transition metals missed by 0.4 eV per atom on average, and a compound carries its elements' errors in proportion.", "The states at the Fermi level are averaged over about 0.1 eV.", "The formation energy is relative to fcc Sr (ferromagnetic in r²SCAN, unlike the real metal; the moments lower that metal by about 8 meV per Sr atom), double hcp La and fcc Rh.", "Our list of phases has no other structure of this formula, so none was compared."], "values": {"formation_energy_eV_per_atom": -0.512, "energy_above_hull_meV_per_atom": 0, "cohesive_energy_eV_per_atom": 5.09, "band_gap_eV": 0.0, "states_at_fermi_level_per_eV_per_atom": 0.73, "unenhanced_sommerfeld_coefficient_mJ_per_K2_per_mol_of_atoms": 1.72, "density_g_per_cm3": 9.38, "volume_Å3_per_atom": 18.82, "magnetic_order": "none", "dimensions_of_bonding": 3, "is_polar": false, "nearest_neighbours_Å": {"Rh–Rh": 2.71, "La–Rh": 3.18, "Sr–Rh": 3.18}, "neighbours": {"Sr": "12 Rh at 3.18 Å and 4 La at 3.32 Å", "La": "12 Rh at 3.18 Å and 4 Sr at 3.32 Å", "Rh": "6 Rh at 2.71 Å, 3 La at 3.18 Å and 3 Sr at 3.18 Å [icosahedron]"}, "lowest_mixture_of_other_formulas": [{"formula": "SrLa3Rh8", "space_group": "R3m", "share_of_atoms": 0.667, "formation_energy_eV_per_atom": -0.625, "structure_is_from": "Alexandria"}, {"formula": "SrRh2", "space_group": "Fd-3m", "share_of_atoms": 0.333, "formation_energy_eV_per_atom": -0.278, "structure_is_from": "the Materials Project"}], "energy_above_that_mixture_meV_per_atom": -3}, "structure": {"cell": {"a": 7.673}, "sites": [["Sr", "4a", 0, 0, 0], ["La", "4c", 0.25, 0.25, 0.25], ["Rh", "16e", 0.625, 0.625, 0.625]], "relaxed_in": "r²SCAN", "before_relaxation": {"source": "a calculated one from the Alexandria database", "space_group": "F-43m", "cell": {"a": 7.732}, "sites": [["Sr", "4a", 0, 0, 0], ["La", "4c", 0.25, 0.25, 0.25], ["Rh", "16e", 0.6249, 0.6249, 0.6249]]}}, "notes_on_the_results": {"notes": ["The relaxed crystal is itself among the listed phases, one from Alexandria.", "No lower state came from starting with parallel or opposed spins."]}, "run_times": {"relaxation_and_ground_state": ["The learned potential PET-MAD, first guess at the structure, which DFT may not use (6 atoms): 10 s on 4 vCPUs (AMD EPYC).", "r²SCAN single point, 14 runs: from 6 s (6 atoms, 432 k-points, light settings) to 28 s (12 atoms, 216 k-points, spin-polarised, light settings) on 4 vCPUs (AMD EPYC), summing to 3.5 min.", "r²SCAN single point, 4 runs (12 atoms, spin-polarised, light settings): from 12 s to 17 s (both of those: 216 k-points) on 16 vCPUs (AMD EPYC), summing to 57 s.", "r²SCAN relaxation (6 atoms, 7×7×7 k-mesh, 4 steps): 11 s on 4 vCPUs (AMD EPYC).", "r²SCAN single point with band energies (6 atoms, 432 k-points, bands at 72 k-points): 16 s on 4 vCPUs (AMD EPYC).", "Together these used 32 vCPU-minutes."]}}